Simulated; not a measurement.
{"formula": "CaZnGe2O6", "space_group": "C2/c", "property": "phonon spectrum", "method": {"name": "harmonic phonons by finite displacements in r²SCAN", "program": "The DFT code for the forces and phonopy 4.13 for the interpolation, with our own scripts for the force constants and sums", "known_error": "In our tests of r²SCAN on insulators without moments, the highest optical frequency at Γ, without any longitudinal shift, was typically 1.3% from the measured one (91 crystals) and the entropy at 298 K 1.2% (62), with nine in ten within about 6 and 4%, but one soft polar mode was 30% too low."}, "notes": ["The force constants are from frozen waves at 6 distinct wavevectors, on a superlattice that is at least 10 Å across.", "The LO–TO splitting is from Born charges and ε∞ found by perturbation theory with r²SCAN.", "The optical frequencies at Γ are without the shift of the longitudinal modes.", "The sums over the modes are given whether or not the crystal survives to each temperature, and leave out anharmonicity and thermal expansion.", "An instability between the calculated wavevectors could be missed, as could a weak one to a uniform strain.", "The Debye temperature is that of a Debye spectrum with the same mean frequency, and can lie far from the usual one, which rests on the sound waves.", "The dispersion's lines are in the reciprocal axes of the conventional cell, and run from Γ up to the wave that doubles the primitive cell. A point with * is interpolated, which is least sure for the lowest branches, and can make a real mode imaginary. At ζ = 0 the longitudinal modes have their shift for that direction.", "Wavevectors q are in the reciprocal axes of the conventional cell.", "The remaining notes are on the crystal's structure and ground state.", "The gap in r²SCAN is typically 20 to 30% too narrow, by our tests."], "values": {"has_imaginary_modes": false, "highest_frequency_cm-1": 891, "optical_frequencies_at_gamma_cm-1": [91, 97, 117, 134, 137, 137, 140, 145, 146, 157, 183, 183, 185, 198, 205, 220, 223, 224, 235, 243, 256, 256, 272, 280, 285, 286, 288, 290, 313, 319, 322, 349, 355, 358, 373, 382, 390, 416, 423, 438, 444, 487, 498, 512, 544, 711, 714, 743, 744, 761, 794, 804, 812, 820, 834, 838, 840], "highest_longitudinal_frequency_at_gamma_cm-1": 872, "frequencies_at_zone_boundary_cm-1": {"q = (1/2, 1/2, 0)": [63, 68, 75, 86, 108, 120, 124, 132, 141, 144, 148, 154, 156, 179, 191, 192, 197, 202, 216, 219, 232, 233, 241, 252, 261, 264, 281, 286, 286, 290, 300, 306, 330, 331, 342, 358, 371, 374, 390, 395, 424, 426, 440, 453, 487, 509, 517, 548, 711, 713, 749, 755, 781, 798, 799, 813, 830, 837, 838, 876], "q = (1, 0, 0)": [78, 87, 89, 90, 95, 110, 118, 144, 146, 147, 151, 154, 165, 189, 190, 191, 195, 206, 211, 217, 217, 218, 252, 254, 261, 264, 268, 287, 297, 302, 311, 312, 325, 329, 330, 344, 372, 376, 378, 400, 411, 422, 435, 465, 504, 504, 505, 552, 712, 713, 762, 767, 775, 780, 801, 804, 819, 833, 841, 891], "q = (0, 0, 1/2)": [85, 85, 99, 99, 113, 113, 125, 125, 149, 149, 160, 160, 168, 168, 191, 191, 206, 206, 221, 221, 228, 228, 240, 240, 261, 261, 274, 274, 290, 290, 315, 315, 329, 329, 337, 337, 368, 368, 400, 400, 430, 430, 464, 464, 497, 497, 528, 528, 734, 734, 755, 755, 801, 801, 804, 804, 830, 830, 835, 835], "q = (1/2, 1/2, 1/2)": [90, 95, 105, 112, 119, 119, 123, 136, 146, 150, 157, 158, 169, 184, 188, 194, 195, 208, 218, 219, 224, 236, 237, 250, 252, 260, 269, 278, 286, 300, 304, 318, 326, 336, 337, 341, 360, 370, 383, 385, 429, 443, 443, 464, 491, 508, 530, 531, 731, 741, 757, 760, 782, 783, 809, 816, 823, 832, 837, 845], "q = (1, 0, 1/2)": [105, 105, 116, 116, 126, 126, 139, 139, 144, 144, 162, 162, 171, 171, 178, 178, 203, 203, 219, 219, 233, 233, 246, 246, 255, 255, 272, 272, 301, 301, 308, 308, 324, 324, 346, 346, 368, 368, 384, 384, 419, 419, 457, 457, 494, 494, 536, 536, 740, 740, 754, 754, 780, 780, 818, 818, 822, 822, 846, 846]}, "dispersion_cm-1": {"(ζ, 0, 0)": {"ζ = 0": [0, 0, 0, 91, 97, 119, 134, 137, 138, 140, 145, 146, 157, 183, 183, 185, 198, 220, 223, 224, 235, 242, 243, 255, 266, 272, 280, 285, 288, 290, 307, 313, 322, 333, 349, 355, 358, 382, 383, 390, 416, 423, 438, 444, 487, 512, 524, 544, 711, 714, 743, 744, 794, 804, 811, 812, 834, 838, 840, 863], "ζ = 1/2*": [48, 55, 87, 102, 105, 113, 115, 123, 136, 146, 149, 156, 166, 170, 182, 190, 205, 206, 208, 227, 240, 242, 249, 252, 257, 266, 273, 283, 292, 296, 310, 313, 325, 334, 335, 361, 365, 371, 381, 401, 415, 423, 424, 460, 493, 510, 517, 547, 711, 714, 748, 754, 790, 791, 811, 812, 816, 837, 839, 880], "ζ = 1": [78, 87, 89, 90, 95, 110, 118, 144, 146, 147, 151, 154, 165, 189, 190, 191, 195, 206, 211, 217, 217, 218, 252, 254, 261, 264, 268, 287, 297, 302, 311, 312, 325, 329, 330, 344, 372, 376, 378, 400, 411, 422, 435, 465, 504, 504, 505, 552, 712, 713, 762, 767, 775, 780, 801, 804, 819, 833, 841, 891]}, "(0, ζ, 0)": {"ζ = 0": [0, 0, 0, 91, 97, 117, 134, 137, 137, 145, 146, 148, 157, 183, 185, 196, 198, 205, 220, 223, 225, 235, 244, 255, 256, 272, 285, 286, 286, 288, 290, 319, 320, 322, 349, 358, 373, 382, 388, 416, 423, 434, 444, 455, 498, 503, 512, 544, 711, 714, 744, 761, 762, 794, 804, 820, 834, 837, 838, 872], "ζ = 1/2*": [54, 67, 83, 100, 101, 111, 117, 122, 134, 150, 151, 156, 164, 176, 196, 201, 205, 206, 210, 215, 221, 227, 241, 256, 258, 269, 273, 280, 288, 291, 304, 310, 327, 335, 339, 359, 363, 375, 383, 405, 430, 433, 438, 454, 497, 503, 513, 550, 711, 713, 752, 763, 765, 796, 797, 815, 824, 835, 843, 881], "ζ = 1": [78, 87, 89, 90, 95, 110, 118, 144, 146, 147, 151, 154, 165, 189, 190, 191, 195, 206, 211, 217, 217, 218, 252, 254, 261, 264, 268, 287, 297, 302, 311, 312, 325, 329, 330, 344, 372, 376, 378, 400, 411, 422, 435, 465, 504, 504, 505, 552, 712, 713, 762, 767, 775, 780, 801, 804, 819, 833, 841, 891]}, "(0, 0, ζ)": {"ζ = 0": [0, 0, 0, 91, 97, 117, 134, 137, 139, 140, 145, 146, 157, 183, 183, 185, 199, 205, 220, 224, 224, 235, 243, 255, 256, 272, 280, 285, 288, 288, 290, 313, 322, 349, 355, 356, 373, 382, 390, 416, 423, 438, 444, 465, 487, 499, 512, 544, 714, 743, 744, 747, 794, 798, 804, 812, 834, 838, 840, 840], "ζ = 1/4*": [49, 51, 95, 99, 118, 122, 124, 136, 138, 145, 146, 149, 159, 172, 175, 189, 191, 207, 219, 223, 227, 240, 248, 252, 255, 274, 278, 281, 283, 294, 296, 320, 322, 329, 348, 354, 359, 382, 398, 404, 426, 433, 455, 467, 493, 497, 519, 539, 725, 736, 747, 753, 797, 798, 804, 810, 832, 835, 838, 838], "ζ = 1/2": [85, 85, 99, 99, 113, 113, 125, 125, 149, 149, 160, 160, 168, 168, 191, 191, 206, 206, 221, 221, 228, 228, 240, 240, 261, 261, 274, 274, 290, 290, 315, 315, 329, 329, 337, 337, 368, 368, 400, 400, 430, 430, 464, 464, 497, 497, 528, 528, 734, 734, 755, 755, 801, 801, 804, 804, 830, 830, 835, 835]}}, "density_of_states": {"bin_width_cm-1": 50, "percent_of_modes": [0, 4, 12, 11, 11, 11, 9, 7, 5, 4, 5, 0, 0, 0, 4, 6, 9, 1]}, "mean_frequency_cm-1": 374, "mean_frequency_by_element_cm-1": {"Ca": 210, "Zn": 171, "Ge": 296, "O": 461}, "debye_temperature_of_the_mean_frequency_K": 717, "widest_gap_cm-1": 159, "branch_groups": [{"branches": 44, "range_cm-1": [0, 469], "kinetic_energy_percent": {"O": 51, "Ge": 22, "Zn": 14, "Ca": 14}}, {"branches": 4, "range_cm-1": [487, 552], "kinetic_energy_percent": {"O": 77, "Ge": 22}}, {"branches": 12, "range_cm-1": [711, 891], "kinetic_energy_percent": {"O": 88, "Ge": 12}}], "zero_point_energy_meV_per_atom": 69.5, "vibrational_free_energy_meV_per_atom": {"50 K": 69, "100 K": 68, "200 K": 59, "298 K": 43, "600 K": -43, "1000 K": -211}, "vibrational_entropy_J_per_K_mol_atoms": {"50 K": 1.0, "100 K": 4.6, "200 K": 12.6, "298 K": 19.4, "600 K": 34.1, "1000 K": 46.1}, "isochoric_heat_capacity_J_per_K_mol_atoms": {"50 K": 2.7, "100 K": 8.0, "200 K": 15.1, "298 K": 18.7, "600 K": 22.9, "1000 K": 24.1}, "isochoric_specific_heat_at_298_K_J_per_g_K": 0.54, "mean_on_site_force_constant_N_per_m": {"Ca": 121, "Zn": 134, "Ge": 578, "O": 253}, "rms_displacement_along_one_axis_at_298_K_Å": {"Ca": 0.086, "Zn": 0.081, "Ge": 0.068, "O": 0.087}, "rms_displacement_along_one_axis_at_0_K_Å": {"Ca": 0.049, "Zn": 0.042, "Ge": 0.035, "O": 0.057}, "rms_displacement_by_axis_at_298_K_Å": {"Ca": {"a": 0.094, "b": 0.081, "c": 0.084}, "Zn": {"a": 0.084, "b": 0.085, "c": 0.076}, "Ge": {"a": 0.064, "b": 0.073, "c": 0.068}, "O": {"a": 0.085, "b": 0.091, "c": 0.086}}}, "measured": ["Measured: highest zone-centre phonon 850.6 cm⁻¹ (polycrystal, 298 K, Raman spectroscopy)."], "structure": {"cell": {"a": 10.173, "b": 8.958, "c": 5.434, "beta": 105.26}, "sites": [["Ca", "4e", 0, 0.1956, 0.25], ["Zn", "4e", 0, 0.5916, 0.25], ["Ge", "8f", 0.2157, 0.0986, 0.7732], ["O", "8f", 0.1085, 0.4076, 0.1343], ["O", "8f", 0.1372, 0.2631, 0.6564], ["O", "8f", 0.1413, 0.0294, 0.0153]], "relaxed_in": "r²SCAN", "starting_structure": "a measured one from the Crystallography Open Database"}, "ground_state": {"method": "r²SCAN", "program": "dft", "energy_above_hull_meV_per_atom": 10, "magnetic_order": "none"}, "notes_on_the_results": {"notes": ["The zone's boundary is listed only where a wave doubles the cell. The softest mode there has 46% of its kinetic energy on Ge, 22% on Zn, 21% on O and 11% on Ca."]}, "run_times": {"this_property": ["r²SCAN single point (20 atoms, 96 k-points): 34 s on 4 vCPUs (AMD EPYC).", "r²SCAN single point, 138 runs: from 10 s (20 atoms, 96 k-points) to 73 s (40 atoms, 48 k-points) on 16 vCPUs, summing to 57 min.", "r²SCAN DFPT permittivity and Born charges with their ground state (20 atoms, 45 k-points, further k-points of its own for the field's response): 22 s on 16 vCPUs (AMD EPYC).", "phonopy, phonon spectrum and thermal properties from given force constants (20 atoms): 5 s on 4 vCPUs (AMD EPYC).", "phonopy, phonon density of states from given force constants (20 atoms): 2 s on 4 vCPUs (AMD EPYC).", "phonopy, phonon dispersion from given force constants (20 atoms): 2 s on 4 vCPUs (AMD EPYC).", "Together these used 15 vCPU-hours."]}}